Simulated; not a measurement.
{"formula": "Sr3MgSi2O8", "space_group": "C2/c", "property": "relaxed structure and formation energy", "method": {"name": "r²SCAN", "program": "dft", "known_error": "On oxides and halides in our tests, it missed measured formation enthalpies by 0.07 eV per atom and volumes by 1% on average. Its competing phases and elements may have used any of our builds. Put on one zero, their energies agreed within 0.13 meV per atom in nine of ten, but about one magnetic run in fifty ended in another state."}, "notes": ["A learned potential took the relaxation's first steps, and DFT finished it. No distortion of lower symmetry was looked for, except any that an order of spins or orbitals brings, so the crystal may be unstable against one.", "The hull is built from a list of measured and predicted phases of these elements, in the same method. Most of those were relaxed by a learned potential and then loosely by DFT, which in a few left the potential's cell as it was.", "A label such as Sr1 counts that element's sites, in the structure's order.", "The formation energy is relative to fcc Sr (ferromagnetic in r²SCAN, unlike the real metal; the moments lower that metal by about 8 meV per Sr atom), hcp Mg, diamond Si and O₂ molecules.", "Our list of phases has no other structure of this formula, so none was compared.", "The relaxed crystal is itself among the listed phases, one from the Materials Project.", "The gap in r²SCAN is typically 20 to 30% too narrow, by our tests."], "values": {"formation_energy_eV_per_atom": -3.258, "energy_above_hull_meV_per_atom": 0, "cohesive_energy_eV_per_atom": 6.06, "band_gap_eV": 5.62, "gap_is_direct": true, "least_direct_gap_eV": 5.62, "density_g_per_cm3": 4.37, "volume_Å3_per_atom": 12.78, "magnetic_order": "none", "dimensions_of_bonding": 3, "is_polar": false, "nearest_neighbours_Å": {"Si–O": 1.6, "Mg–O": 2.06, "Sr–O": 2.37}, "neighbours": {"Sr1": "10 O at 2.56 to 3.18 Å [2 more O at 3.79 Å]", "Sr2": "9 O at 2.37 to 2.81 Å [1 more O at 3.31 Å]", "Mg": "6 O (2 at 2.06, 2 at 2.07 and 2 at 2.15 Å) [MgO₆ octahedron, angles 86 to 94°]", "Si": "4 O (1 at 1.60, 2 at 1.64 and 1 at 1.65 Å) [SiO₄ tetrahedron, angles 105 to 117°]", "O1 and O4": "1 Si at 1.64 to 1.65 Å, 1 Mg at 2.06 to 2.07 Å and 4 Sr at 2.65 to 2.93 Å", "O2": "1 Si at 1.64 Å, 1 Mg at 2.15 Å and 3 Sr (1 at 2.56, 1 at 2.75 and 1 at 2.76 Å)", "O3": "1 Si at 1.60 Å and 3 Sr (1 at 2.37, 1 at 2.60 and 1 at 3.18 Å)"}, "shortest_distances_of_other_pairs_Å": {"Sr–Si": 3.09, "Sr–Mg": 3.32, "Mg–Si": 3.6, "Sr–Sr": 3.77}, "lowest_mixture_of_other_formulas": [{"formula": "Sr2SiO4", "space_group": "P2_1/c", "share_of_atoms": 0.5, "formation_energy_eV_per_atom": -3.296, "structure_is_from": "the Materials Project"}, {"formula": "Sr2MgSi2O7", "space_group": "P-42_1m", "share_of_atoms": 0.429, "formation_energy_eV_per_atom": -3.246, "structure_is_from": "the Materials Project"}, {"formula": "MgO", "space_group": "Fm-3m", "share_of_atoms": 0.071, "formation_energy_eV_per_atom": -2.973, "structure_is_from": "the Materials Project"}], "energy_above_that_mixture_meV_per_atom": -7}, "measured": ["Measured on Sr3MgSi2O8 (monoclinic P21/a, P21/c): band gap 5.96 eV (powder, diffuse reflectance spectroscopy).", "Measured on Sr3MgSi2O8 (P21/c): formation enthalpy -1058.9 kcal/mol (298 K).", "Measured on Sr3MgSi2O8 (P21/c): volume 12.78 Å³/atom (diffraction)."], "structure": {"cell": {"a": 9.446, "b": 5.458, "c": 13.887, "beta": 90.84}, "sites": [["Sr", "4e", 0, 0.0552, 0.25], ["Sr", "8f", 0.1728, 0.4836, 0.5875], ["Mg", "4a", 0, 0, 0], ["Si", "8f", 0.1603, 0.4885, 0.8652], ["O", "8f", 0.0766, 0.2919, 0.4231], ["O", "8f", 0.0758, 0.233, 0.8867], ["O", "8f", 0.1712, 0.4278, 0.2549], ["O", "8f", 0.1837, 0.0308, 0.0817]], "relaxed_in": "r²SCAN", "before_relaxation": {"source": "a calculated one from the Materials Project", "space_group": "C2/c", "cell": {"a": 9.58, "b": 5.511, "c": 14.035, "beta": 90.9}, "sites": [["Sr", "4e", 0, 0.0586, 0.25], ["Sr", "8f", 0.1703, 0.4867, 0.5882], ["Mg", "4a", 0, 0, 0], ["Si", "8f", 0.1591, 0.4862, 0.8654], ["O", "8f", 0.0752, 0.2952, 0.4237], ["O", "8f", 0.0794, 0.2332, 0.8866], ["O", "8f", 0.1684, 0.4305, 0.2549], ["O", "8f", 0.1847, 0.0317, 0.0824]]}}, "notes_on_the_results": {"notes": ["Through its 10 O, Sr1 shares faces with 4 Sr and 2 Mg, edges with 2 Sr and 4 Si, and corners with 8 Sr and 2 Si. Through its 9 O, Sr2 shares faces with 3 Sr and 2 Mg, edges with 3 Sr, 1 Mg and 4 Si, and corners with 8 Sr and 1 Si. Through its 6 O, Mg shares faces with 6 Sr, edges with 2 Sr, and corners with 6 Si. Through its 4 O, Si shares edges with 6 Sr, and corners with 2 Sr and 3 Mg.", "No moments survive from a start with parallel spins.", "The band gap is direct, at Γ."]}, "run_times": {"relaxation_and_ground_state": ["The learned potential PET-MAD, first guess at the structure, which DFT may not use (28 atoms): 15 s on 4 vCPUs (AMD EPYC).", "r²SCAN single point, 2 runs (28 atoms): 5 s (32 k-points, spin-polarised) and 11 s (120 k-points) on 16 vCPUs (AMD EPYC).", "r²SCAN relaxation (28 atoms, 32 k-points, 4 steps): 8 s on 16 vCPUs (AMD EPYC).", "r²SCAN single point with band energies (28 atoms, 32 k-points, bands at 63 k-points): 14 s on 16 vCPUs (AMD EPYC).", "r²SCAN single point with band energies (28 atoms, 32 k-points, bands at 5 k-points): 21 s on 4 vCPUs (AMD EPYC).", "Together these used 13 vCPU-minutes."]}}